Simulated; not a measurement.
{"series": "Guests put into the same voids of amorphous Ti₃₇Al₂₇C₃₆, in which only the guest changes", "guest": "Ru", "host": "amorphous Ti₃₇Al₂₇C₃₆", "what": "One extra Ru atom, put in turn into each cell's roomiest void and the roomiest that lies 4.5 Å or more from that, and the lowest way that was found out of the place in which it comes to rest. That can be the site of a host atom, which it has pushed away. These are single hops, often uphill or with neighbours moving too, and not a path across the film.", "method": "Plane-wave PAW DFT in our DFT code, in neutral cells at the host's own lattice, with a Gaussian smearing of 0.1 eV and no vibrational terms. r²SCAN relaxed the atoms to about 0.025 eV/Å, and ran climbing-image elastic bands to 0.06, at the one k-point (¼, ¼, ¼) and without the program's default test that a top has only one unstable direction. Its energies are single points with a search for lower electronic states, on a shifted 2×2×2 mesh, with a smooth cutoff centred on 510 eV, and are extrapolated to no smearing. PBEsol and RPBE have the same structures, scaled to the host's volume in that functional, with no relaxation or search of their own, so a very low barrier can come out negative. They start from r²SCAN's state, or for a foreign guest from V to Ni afresh, with a moment on it.", "search": "The learned potential PET-MAD-S 1.6 let the guest fall, up to six times, to any lower state that it found within 2 Å or behind a barrier under 0.3 eV. It then pulled it in up to 16 directions until it rested in a well 2 Å or more away, and relaxed up to six of those paths. r²SCAN ran up to four of the lowest. From r²SCAN's start, the learned potential PET-MAD then made bands to up to 32 points around the guest, and r²SCAN ran up to three of the lowest. Where r²SCAN met a lower start, both searches proposed again from there, for up to six rounds in all. r²SCAN's lowest band from the last start that moves the guest 1.8 Å or more is given, with any that ends in a well preferred.", "definitions": "The solution energy is the cell's with the guest, less the host's and that of an atom of the guest's element. Where the host relaxed to a lower state once the guest was taken out, that state is the reference (host_settled_by_eV). The barrier is the path's top over its start, and the top over the element is the sum of those two. Any settling of the glass along the path counts in its top and end. Where the guest's resting place includes the chief moves of a still lower state, which the same cell reached once a guest was taken out in another run, that one is the reference (host_settled_in_another_run_by_eV). An element's reference is its crystal, relaxed in each functional: hexagonal close-packed Ru. A rate is (kT/h) exp(−barrier/kT), with that prefactor assumed, for a guest that is already at the start. It ignores the hop back, and so is no rate of diffusion. Neighbours lie within 0.45 Å of the sum of the two covalent radii. Charges and volumes are Bader's, and are null where the program warned of unstable basins at or beside the guest, and for Be, whose charges proved erratic. Moments are Hirshfeld's, and in a host that is otherwise no magnet a small one on the cell alone may be an artefact. atoms_near lists those within 3.6 Å of the guest, by their x, y and z from it in Å. band is at the one k-point, and gives each image's distance of the guest from its start in Å, and its energy in eV. Of the other bands, an unfinished one was usually stopped as too high, so its top is no saddle, and one to no well ends under 0.05 eV below its top. band's_warnings are the program's own codes. estimated_change_at_a_relaxed_volume_eV comes from the pressures and the bulk modulus, and isn't included in any value.", "lab_check": "This missed its check. It rests on three loose measurements of Cu's activation energy, with a mark of 25% on average. The last probably includes the energy of solution, and our mean top over the element is 58% under it. We found no value that we could use for amorphous Ta–N, Ta–Si–N, Ti–Si–N, W–N or a carbide. In 32 scored cases in metallic glasses the same barrier was on average 53% off, and too low in all. So these single hops' barriers and rates shouldn't be taken for those of long-range diffusion. No solution energy was checked.", "known_errors": "Sites differ, so in nitrides and carbides a case's mean solution energy has a standard error of about 0.24 eV (34% of its typical size), and its mean barrier one of 0.23 eV (18%). In other hosts those are 0.16 eV (26%) and 0.18 eV (16%). A missed path leaves a barrier too high, and a missed site leaves a solution energy too high and usually its barrier too low. A settling of the glass that no run exposed counts as binding, and leaves a solution energy too low. The later rounds of the search lowered the first round's top by over 0.1 eV in 161 of 791 voids. In 5% of hops the motion across the top is chiefly the host's, so the barrier of the guest's own step may differ. In 15 cases, a search twice as hard from another seed moved 90 solution energies by a mean of 0.24 eV (31% of their mean size): 22 down and 14 up by over 0.1 eV, and at worst by 2.0. It moved 88 barriers by a mean of 0.29 eV (22% of their mean size): 22 down and 24 up by over 0.1 eV, and at worst by 2.5. It moved those 15 cases' mean barriers by a mean of 0.16 eV (12% of their mean size). Going from the one k-point to the mesh moved 1309 barriers of voids and vacancies by a mean of 0.05 eV (5% of their mean size), and a 3×3×3 mesh then moved 16 voids' barriers by a mean of 0.02 eV (1% of their mean size). VASP's r²SCAN, on the same structures, differed from 23 barriers by a mean of 0.005 eV (0.5% of their mean size). The test of a top's order left 13 voids' barriers unchanged, 12 of them in metallic glasses. Three more, in trial cells of nitrides, gave no comparison, as the repeat found a lower start. No larger cell was tried.", "the_host": {"cells": "3 periodic cells with no surface, chosen from four or five for a low energy and no strong Bragg peak, though so small a cell can be partly ordered or demixed. Learned potentials quenched them from the melt (NEP89, under 1 GPa, at about 8 and 10 K/ps; PET-MAD-S 1.6 at about 200 K/ps). The learned PET-MAD-S 1.6 annealed each briefly and kept whichever of 550 or more local disturbances, swaps of unlike atoms among them, lowered it, and r²SCAN relaxed it to about zero stress. Such a glass can still settle further, and a deposited film can be more porous, less pure or crystalline.", "atoms_in_a_cell": {"Al": 30, "C": 40, "Ti": 40}, "in_r²SCAN_without_spin": {"density_g_cm3": 3.9, "one_cell's_rough_bulk_modulus_GPa": 140, "states_at_the_Fermi_level_per_eV_and_atom": 0.38}}, "over_the_voids": {"solution_energy_eV": {"count": 6, "mean": {"r²SCAN": -0.96, "PBEsol": -0.87, "RPBE": -0.83}, "r²SCAN's_range": [-1.46, 0.05], "r²SCAN's_standard_error": 0.22, "methods'_agreement_beyond_0.05_eV": {"on_each_member's_sign": {"agree": 5, "disagree": 1}, "on_each_pair's_order": {"agree": 13, "disagree": 1, "too_close_to_tell": 1}}}, "barrier_eV": {"count": 6, "mean": {"r²SCAN": 1.0, "PBEsol": 1.07, "RPBE": 0.93}, "r²SCAN's_range": [0.58, 1.77], "r²SCAN's_standard_error": 0.18, "methods'_agreement_beyond_0.05_eV": {"on_each_member's_sign": {"agree": 6, "disagree": 0}, "on_each_pair's_order": {"agree": 12, "disagree": 0, "too_close_to_tell": 3}}}, "top_over_the_element_eV": {"count": 6, "mean": {"r²SCAN": 0.04, "PBEsol": 0.21, "RPBE": 0.1}, "r²SCAN's_range": [-0.78, 1.29], "r²SCAN's_standard_error": 0.3, "methods'_agreement_beyond_0.05_eV": {"on_each_member's_sign": {"agree": 4, "disagree": 0, "too_close_to_tell": 2}, "on_each_pair's_order": {"agree": 14, "disagree": 0, "too_close_to_tell": 1}}}}, "voids": [{"cell": 1, "doubts": ["Some of these results are doubtful; see the notes after them."], "solution_energy_eV": {"r²SCAN": -0.94, "PBEsol": -0.69, "RPBE": -0.81}, "barrier_eV": {"r²SCAN": 0.98, "PBEsol": 1.13, "RPBE": 0.92}, "top_over_the_element_eV": {"r²SCAN": 0.03, "PBEsol": 0.44, "RPBE": 0.11}, "end_over_start_eV": {"r²SCAN": -0.19, "PBEsol": 0.06, "RPBE": -0.08}, "log10_of_the_hop's_rate_per_s": {"100 °C": {"r²SCAN": -0.3, "PBEsol": -2.3, "RPBE": 0.4, "spread": 2.7}, "400 °C": {"r²SCAN": 5.8, "PBEsol": 4.7, "RPBE": 6.2, "spread": 1.5}}, "host_settled_by_eV": {"r²SCAN": 0.42}, "in_r²SCAN": {"start's_distance_from_the_void_Å": 1.0, "at_the_start": {"neighbours": {"Al": {"count": 5, "shortest_Å": 2.54, "mean_Å": 2.6}, "C": {"count": 1, "shortest_Å": 2.13, "mean_Å": 2.13}, "Ti": {"count": 6, "shortest_Å": 2.44, "mean_Å": 3.1}}, "charge_e": null, "moment_μB": 0.0, "atoms_near": "C 0.21 1.67 1.30; Ti -0.62 1.78 -1.54; Al -0.46 -2.47 -0.36; Al -2.10 -0.66 -1.35; Al 2.34 -0.54 -1.06; Al -0.25 0.23 2.61; Al -2.22 -0.78 1.19; Ti 2.14 1.15 1.73; Ti -1.93 2.07 1.07; Ti 2.02 -2.39 0.78; Ti 0.79 3.34 0.21; C 3.29 -0.63 0.90; Ti 1.34 1.09 -3.03"}, "host_atoms_displaced_over_1_Å_at_the_start": {"C": 1}, "rise_in_the_cell's_pressure_on_insertion_GPa": 1.38, "estimated_change_at_a_relaxed_volume_eV": {"solution_energy": 0.01, "barrier": -0.01}, "at_the_top": {"neighbours": {"Al": {"count": 5, "shortest_Å": 2.4, "mean_Å": 2.55}, "Ti": {"count": 3, "shortest_Å": 2.61, "mean_Å": 2.77}}, "charge_e": null, "moment_μB": 0.0, "atoms_near": "Al -1.95 0.44 -1.33; Al -0.15 -2.39 0.22; Al -2.14 0.44 1.23; Ti 0.09 2.46 -0.86; Ti 2.23 -1.24 0.82; Al -0.05 1.39 2.31; Al 2.47 0.60 -1.09; Ti -0.53 -1.26 2.69; C 0.50 2.97 1.26; C 2.94 -1.39 -1.24; Al -1.82 -2.01 -2.28; Ti 1.26 -2.13 -2.58"}, "moving_most_across_the_top": "the guest", "at_the_end": {"neighbours": {"Al": {"count": 5, "shortest_Å": 2.41, "mean_Å": 2.47}, "Ti": {"count": 3, "shortest_Å": 2.45, "mean_Å": 2.75}}, "charge_e": null, "moment_μB": 0.0}, "jump_Å": 2.42, "neighbours_left_behind": 8, "other_atoms_that_moved_over_1_Å": ["Ti 2.0", "Al 1.4", "C 1.1", "Al 1.1", "Al 1.0"], "band": [[0.0, 0.0], [0.1, 0.13], [0.0, 0.02], [0.1, 0.02], [0.5, 0.09], [0.8, 0.29], [1.2, 0.94], [1.6, 0.44], [1.8, 0.38], [2.2, 0.07], [2.4, -0.26]], "other_bands'_tops_eV": ["0.94", "1.36", "1.36", "1.36 (unfinished)", "1.59 (unfinished)"], "moved_with_spin": false, "rise_in_the_cell's_pressure_from_start_to_top_GPa": 0.27}, "notes_on_the_results": {"doubts": ["The host settled by 0.4 eV around this guest, so its cell is no longer quite the one that other guests met."]}}, {"cell": 1, "took_the_site_of_a_host_atom": "Al", "solution_energy_eV": {"r²SCAN": -1.4, "PBEsol": -1.27, "RPBE": -1.19}, "barrier_eV": {"r²SCAN": 1.77, "PBEsol": 1.67, "RPBE": 1.6}, "top_over_the_element_eV": {"r²SCAN": 0.37, "PBEsol": 0.39, "RPBE": 0.41}, "end_over_start_eV": {"r²SCAN": 1.13, "PBEsol": 1.39, "RPBE": 1.14}, "log10_of_the_hop's_rate_per_s": {"100 °C": {"r²SCAN": -11.1, "PBEsol": -9.6, "RPBE": -8.7, "spread": 2.4}, "400 °C": {"r²SCAN": -0.1, "PBEsol": 0.7, "RPBE": 1.2, "spread": 1.3}}, "host_settled_in_another_run_by_eV": {"r²SCAN": 0.21}, "in_r²SCAN": {"start's_distance_from_the_void_Å": 4.6, "at_the_start": {"neighbours": {"Al": {"count": 6, "shortest_Å": 2.51, "mean_Å": 2.73}, "C": {"count": 2, "shortest_Å": 2.13, "mean_Å": 2.17}, "Ti": {"count": 5, "shortest_Å": 2.67, "mean_Å": 2.96}}, "charge_e": null, "moment_μB": 0.0, "atoms_near": "C 0.71 1.75 -0.98; C -1.02 1.32 1.47; Al -1.66 -0.38 -1.84; Al -2.48 -0.06 0.77; Al 0.24 -2.06 -1.64; Ti -0.17 -0.42 2.63; Al 1.33 -2.21 0.81; Ti 0.78 0.64 -2.67; Al -1.32 -2.36 0.93; Ti 0.82 2.67 0.84; Ti -1.45 2.39 -1.28; Al 2.54 -0.03 1.77; Ti 2.86 1.38 -0.76; C -0.03 -2.39 2.51; C -3.40 -0.68 -0.95"}, "host_atoms_displaced_over_1_Å_at_the_start": {"Al": 3, "C": 2}, "rise_in_the_cell's_pressure_on_insertion_GPa": 0.98, "estimated_change_at_a_relaxed_volume_eV": {"solution_energy": -0.03, "barrier": 0.02}, "at_the_top": {"neighbours": {"Al": {"count": 5, "shortest_Å": 2.44, "mean_Å": 2.71}, "C": {"count": 1, "shortest_Å": 2.25, "mean_Å": 2.25}, "Ti": {"count": 4, "shortest_Å": 2.6, "mean_Å": 2.87}}, "charge_e": null, "moment_μB": 0.0, "atoms_near": "C -0.46 2.14 -0.51; Al 0.10 -1.97 1.44; Ti 1.71 1.93 -0.33; Al 1.37 0.31 2.19; Ti -0.46 1.14 -2.30; Al -1.00 -1.79 -1.65; Al 1.41 -1.34 -2.17; C 1.72 0.62 -2.31; Al -2.69 0.01 -1.26; Ti -0.43 2.77 1.41; Ti -1.37 0.01 2.83; Al 2.86 -1.99 0.20; C -2.32 1.76 1.99"}, "moving_most_across_the_top": "the guest", "at_the_end": {"neighbours": {"Al": {"count": 5, "shortest_Å": 2.43, "mean_Å": 2.45}, "C": {"count": 1, "shortest_Å": 2.28, "mean_Å": 2.28}, "Ti": {"count": 4, "shortest_Å": 2.52, "mean_Å": 2.94}}, "charge_e": null, "moment_μB": 0.0}, "jump_Å": 2.59, "neighbours_left_behind": 8, "other_atoms_that_moved_over_1_Å": [], "band": [[0.0, 0.0], [0.1, 0.02], [0.1, 0.24], [0.7, 1.23], [1.3, 1.66], [1.8, 1.49], [2.1, 1.46], [2.5, 1.25], [2.6, 1.14], [2.6, 1.11], [2.6, 1.06]], "other_bands'_tops_eV": ["1.75", "1.75", "1.75", "3.99 (unfinished)"], "moved_with_spin": false, "rise_in_the_cell's_pressure_from_start_to_top_GPa": -0.52}}, {"cell": 2, "solution_energy_eV": {"r²SCAN": -1.46, "PBEsol": -1.33, "RPBE": -1.2}, "barrier_eV": {"r²SCAN": 0.68, "PBEsol": 0.73, "RPBE": 0.6}, "top_over_the_element_eV": {"r²SCAN": -0.78, "PBEsol": -0.6, "RPBE": -0.59}, "end_over_start_eV": {"r²SCAN": 0.37, "PBEsol": 0.55, "RPBE": 0.38}, "log10_of_the_hop's_rate_per_s": {"100 °C": {"r²SCAN": 3.7, "PBEsol": 3.0, "RPBE": 4.7, "spread": 1.7}, "400 °C": {"r²SCAN": 8.0, "PBEsol": 7.7, "RPBE": 8.6, "spread": 0.9}}, "in_r²SCAN": {"start's_distance_from_the_void_Å": 0.2, "at_the_start": {"neighbours": {"Al": {"count": 8, "shortest_Å": 2.43, "mean_Å": 2.71}, "C": {"count": 1, "shortest_Å": 2.32, "mean_Å": 2.32}, "Ti": {"count": 3, "shortest_Å": 2.53, "mean_Å": 2.65}}, "charge_e": null, "moment_μB": 0.0, "atoms_near": "C 1.98 1.21 -0.03; Al -2.23 0.93 -0.22; Al 0.22 -2.22 -1.18; Ti 1.62 0.08 -1.95; Al 0.08 -1.91 1.68; Al -0.89 0.49 2.36; Ti 0.46 2.54 0.79; Ti 1.90 0.32 1.92; Al -2.21 -1.67 -0.02; Al -1.36 -0.27 -2.44; Al -0.51 2.18 -1.88; Al 2.41 -1.94 0.22"}, "host_atoms_displaced_over_1_Å_at_the_start": {}, "rise_in_the_cell's_pressure_on_insertion_GPa": 0.61, "estimated_change_at_a_relaxed_volume_eV": {"solution_energy": -0.02, "barrier": -0.01}, "at_the_top": {"neighbours": {"Al": {"count": 7, "shortest_Å": 2.35, "mean_Å": 2.63}, "Ti": {"count": 3, "shortest_Å": 2.45, "mean_Å": 3.09}}, "charge_e": null, "moment_μB": 0.0, "atoms_near": "Al -1.91 1.33 0.27; Ti 2.14 0.63 -1.01; Al 0.76 -2.30 -0.38; Al -1.92 -1.44 0.70; Al 0.53 -1.41 2.19; Al -1.36 0.60 -2.35; Al -0.48 0.89 2.61; Al -0.12 2.58 -1.25; Al -1.38 -2.23 -1.81; C 2.68 1.88 0.65; Ti 0.99 2.94 1.29; Al 2.93 -1.56 0.89; Ti 2.29 0.78 2.47"}, "moving_most_across_the_top": "the guest", "at_the_end": {"neighbours": {"Al": {"count": 7, "shortest_Å": 2.33, "mean_Å": 2.6}, "Ti": {"count": 4, "shortest_Å": 2.81, "mean_Å": 2.93}}, "charge_e": null, "moment_μB": 0.0}, "jump_Å": 2.35, "neighbours_left_behind": 6, "other_atoms_that_moved_over_1_Å": ["Al 1.7"], "band": [[0.0, 0.0], [0.0, 0.08], [0.2, 0.35], [0.5, 0.56], [0.9, 0.74], [1.3, 0.65], [1.6, 0.47], [1.8, 0.32], [1.8, 0.38], [2.1, 0.51], [2.4, 0.47]], "band's_warnings": ["neb_end_point"], "other_bands'_tops_eV": ["0.74", "1.20 (unfinished)", "1.34 (unfinished)", "1.34 (unfinished)", "1.35 (unfinished)"], "moved_with_spin": false, "rise_in_the_cell's_pressure_from_start_to_top_GPa": 0.12}}, {"cell": 2, "solution_energy_eV": {"r²SCAN": -0.9, "PBEsol": -0.76, "RPBE": -0.75}, "barrier_eV": {"r²SCAN": 0.58, "PBEsol": 0.74, "RPBE": 0.56}, "top_over_the_element_eV": {"r²SCAN": -0.32, "PBEsol": -0.02, "RPBE": -0.18}, "end_over_start_eV": {"r²SCAN": -0.48, "PBEsol": -0.44, "RPBE": -0.34}, "log10_of_the_hop's_rate_per_s": {"100 °C": {"r²SCAN": 5.0, "PBEsol": 2.9, "RPBE": 5.3, "spread": 2.4}, "400 °C": {"r²SCAN": 8.8, "PBEsol": 7.6, "RPBE": 8.9, "spread": 1.3}}, "in_r²SCAN": {"start's_distance_from_the_void_Å": 0.9, "at_the_start": {"neighbours": {"Al": {"count": 4, "shortest_Å": 2.32, "mean_Å": 2.5}, "C": {"count": 1, "shortest_Å": 2.16, "mean_Å": 2.16}, "Ti": {"count": 6, "shortest_Å": 2.45, "mean_Å": 2.86}}, "charge_e": null, "moment_μB": 0.0, "atoms_near": "C -0.21 -2.13 0.27; Al -0.15 2.04 1.09; Al -0.03 1.68 -1.76; Ti 0.21 -1.37 -2.02; Al 2.28 0.43 -0.94; Ti -0.37 -1.18 2.23; Al 1.96 0.35 1.91; Ti -2.60 0.83 1.21; Ti -2.34 0.37 -1.85; Ti 1.93 -2.24 0.67; C 0.31 -3.02 -0.73; Ti -2.37 -2.05 0.22; C -1.84 -1.91 -2.23; C 1.69 -1.49 2.63; C -2.57 -1.11 2.14"}, "host_atoms_displaced_over_1_Å_at_the_start": {}, "rise_in_the_cell's_pressure_on_insertion_GPa": 1.18, "estimated_change_at_a_relaxed_volume_eV": {"solution_energy": -0.05, "barrier": 0.01}, "at_the_top": {"neighbours": {"Al": {"count": 6, "shortest_Å": 2.37, "mean_Å": 2.58}, "Ti": {"count": 4, "shortest_Å": 2.69, "mean_Å": 2.95}}, "charge_e": null, "moment_μB": 0.0, "atoms_near": "Al 1.83 0.56 -1.40; Al -1.53 1.40 1.25; Al 0.62 0.04 2.43; Al -1.48 1.20 -1.65; Ti -1.26 -1.58 -1.77; Al 0.22 2.69 -0.50; Ti 0.48 -2.64 0.93; C -1.58 -2.33 0.48; Al 2.21 1.60 1.01; Ti 2.84 -0.96 0.65; Ti -1.76 -1.41 2.29; Al 1.86 -2.24 -1.64; C 0.28 -1.87 2.85; C -1.29 -3.30 -0.51"}, "moving_most_across_the_top": "Al, 2.4 Å from the guest", "at_the_end": {"neighbours": {"Al": {"count": 8, "shortest_Å": 2.6, "mean_Å": 2.73}, "Ti": {"count": 3, "shortest_Å": 2.72, "mean_Å": 3.09}}, "charge_e": null, "moment_μB": 0.0}, "jump_Å": 2.68, "neighbours_left_behind": 6, "other_atoms_that_moved_over_1_Å": ["Al 2.9", "Al 2.3"], "band": [[0.0, 0.0], [0.2, 0.14], [0.8, 0.45], [1.2, 0.53], [1.5, 0.63], [1.8, 0.55], [2.0, 0.41], [2.2, 0.11], [2.5, -0.11], [2.6, -0.18], [2.7, -0.3]], "other_bands'_tops_eV": ["0.71", "1.33 (unfinished)", "1.37 (unfinished)", "1.49 (unfinished)"], "moved_with_spin": false, "rise_in_the_cell's_pressure_from_start_to_top_GPa": -0.15}}, {"cell": 3, "solution_energy_eV": {"r²SCAN": -1.13, "PBEsol": -1.11, "RPBE": -1.04}, "barrier_eV": {"r²SCAN": 0.73, "PBEsol": 0.8, "RPBE": 0.59}, "top_over_the_element_eV": {"r²SCAN": -0.4, "PBEsol": -0.3, "RPBE": -0.45}, "end_over_start_eV": {"r²SCAN": 0.42, "PBEsol": 0.62, "RPBE": 0.49}, "log10_of_the_hop's_rate_per_s": {"100 °C": {"r²SCAN": 3.0, "PBEsol": 2.0, "RPBE": 4.9, "spread": 2.9}, "400 °C": {"r²SCAN": 7.7, "PBEsol": 7.1, "RPBE": 8.7, "spread": 1.6}}, "in_r²SCAN": {"start's_distance_from_the_void_Å": 1.6, "at_the_start": {"neighbours": {"Al": {"count": 6, "shortest_Å": 2.42, "mean_Å": 2.51}, "C": {"count": 1, "shortest_Å": 2.06, "mean_Å": 2.06}, "Ti": {"count": 2, "shortest_Å": 2.85, "mean_Å": 3.18}}, "charge_e": null, "moment_μB": 0.0, "atoms_near": "C -0.06 1.75 1.08; Al 0.53 -2.34 0.31; Al -1.75 0.41 -1.66; Al 2.18 1.04 0.69; Al -0.45 -0.60 2.41; Al -2.23 -1.29 0.33; Al 2.04 -0.78 -1.41; Ti -2.16 1.31 1.31; C 1.11 0.42 -2.74; C 0.99 2.70 1.26; C -3.29 0.28 -0.41; Ti -0.65 3.44 -0.12; C 1.53 -2.91 -1.39"}, "host_atoms_displaced_over_1_Å_at_the_start": {}, "rise_in_the_cell's_pressure_on_insertion_GPa": 0.4, "estimated_change_at_a_relaxed_volume_eV": {"solution_energy": 0.0, "barrier": -0.08}, "at_the_top": {"neighbours": {"Al": {"count": 7, "shortest_Å": 2.33, "mean_Å": 2.47}, "Ti": {"count": 1, "shortest_Å": 3.25, "mean_Å": 3.25}}, "charge_e": -4.5, "volume_Å³": 37.4, "moment_μB": 0.0, "atoms_near": "Al -1.24 -1.32 -1.47; Al 0.46 2.29 -0.50; Al 2.39 0.25 0.18; Al -0.55 -2.07 1.19; Al 0.51 0.48 -2.42; Al -2.09 0.45 1.35; Al 0.30 1.08 2.38; Ti 1.26 -2.75 -1.19; C 2.69 1.67 1.55"}, "moving_most_across_the_top": "the guest", "at_the_end": {"neighbours": {"Al": {"count": 7, "shortest_Å": 2.43, "mean_Å": 2.49}, "C": {"count": 1, "shortest_Å": 2.28, "mean_Å": 2.28}, "Ti": {"count": 2, "shortest_Å": 3.32, "mean_Å": 3.4}}, "charge_e": null, "moment_μB": 0.0}, "jump_Å": 2.66, "neighbours_left_behind": 5, "other_atoms_that_moved_over_1_Å": ["Al 1.2", "Al 1.1"], "band": [[0.0, 0.0], [0.1, 0.16], [0.9, 0.15], [1.4, 0.26], [2.2, 0.67], [2.5, 0.53], [2.6, 0.45], [2.6, 0.54], [2.8, 0.18], [2.6, 0.5], [2.7, 0.51]], "band's_warnings": ["neb_end_point"], "other_bands'_tops_eV": ["0.67", "1.31 (unfinished)", "1.89 (unfinished)"], "moved_with_spin": false, "rise_in_the_cell's_pressure_from_start_to_top_GPa": 1.27}}, {"cell": 3, "solution_energy_eV": {"r²SCAN": 0.05, "PBEsol": -0.05, "RPBE": 0.01}, "barrier_eV": {"r²SCAN": 1.24, "PBEsol": 1.38, "RPBE": 1.28}, "top_over_the_element_eV": {"r²SCAN": 1.29, "PBEsol": 1.32, "RPBE": 1.28}, "end_over_start_eV": {"r²SCAN": 0.31, "PBEsol": 0.5, "RPBE": 0.36}, "log10_of_the_hop's_rate_per_s": {"100 °C": {"r²SCAN": -3.9, "PBEsol": -5.7, "RPBE": -4.4, "spread": 1.8}, "400 °C": {"r²SCAN": 3.9, "PBEsol": 2.8, "RPBE": 3.6, "spread": 1.1}}, "in_r²SCAN": {"start's_distance_from_the_void_Å": 0.6, "at_the_start": {"neighbours": {"Al": {"count": 4, "shortest_Å": 2.55, "mean_Å": 2.6}, "C": {"count": 2, "shortest_Å": 1.96, "mean_Å": 2.04}, "Ti": {"count": 4, "shortest_Å": 2.39, "mean_Å": 2.6}}, "charge_e": -1.49, "volume_Å³": 21.0, "moment_μB": 0.0, "atoms_near": "C -1.12 0.18 -1.60; C -0.11 -0.17 2.10; Ti 0.14 1.97 1.35; Ti -0.54 -2.11 1.13; Al 1.83 -0.09 1.77; Al -2.25 -1.12 -0.60; Al 2.33 -0.27 -1.18; Al -1.99 1.70 -0.46; Ti 0.11 -1.57 -2.22; Ti 0.32 1.40 -2.43; C -1.23 -0.55 2.92; Al 1.86 -2.64 -0.31; C 1.46 -0.18 -3.08; Al 2.40 2.50 -0.80; C -1.41 -3.19 -0.73"}, "host_atoms_displaced_over_1_Å_at_the_start": {}, "rise_in_the_cell's_pressure_on_insertion_GPa": 1.99, "estimated_change_at_a_relaxed_volume_eV": {"solution_energy": -0.12, "barrier": 0.06}, "at_the_top": {"neighbours": {"Al": {"count": 4, "shortest_Å": 2.24, "mean_Å": 2.54}, "C": {"count": 1, "shortest_Å": 2.28, "mean_Å": 2.28}, "Ti": {"count": 6, "shortest_Å": 2.37, "mean_Å": 2.95}}, "charge_e": null, "moment_μB": 0.0, "atoms_near": "Al 1.38 -1.04 -1.42; C -2.08 0.06 -0.93; Al 0.38 -0.44 2.27; Ti -1.05 1.66 1.32; Al 1.13 2.33 -0.57; Ti -0.97 1.31 -2.16; Ti -1.20 -1.65 -1.86; C 0.20 -0.30 -2.84; C -1.61 -0.21 2.37; Al 0.54 -2.88 -0.01; Ti -1.82 -2.07 1.42; Ti 2.61 -1.53 1.47; Ti 2.39 1.49 1.90; C 0.32 2.07 2.76; Al 3.45 0.58 -0.74"}, "moving_most_across_the_top": "the guest", "at_the_end": {"neighbours": {"Al": {"count": 5, "shortest_Å": 2.47, "mean_Å": 2.51}, "C": {"count": 1, "shortest_Å": 2.21, "mean_Å": 2.21}, "Ti": {"count": 6, "shortest_Å": 2.87, "mean_Å": 3.03}}, "charge_e": null, "moment_μB": 0.0}, "jump_Å": 2.24, "neighbours_left_behind": 5, "other_atoms_that_moved_over_1_Å": ["Al 1.9", "Ti 1.2"], "band": [[0.0, 0.0], [0.5, 0.38], [0.9, 0.69], [1.3, 1.14], [1.5, 0.93], [1.7, 0.66], [1.9, 0.51], [2.1, 0.29], [2.2, 0.17]], "other_bands'_tops_eV": ["1.26", "1.31", "1.33"], "moved_with_spin": false, "rise_in_the_cell's_pressure_from_start_to_top_GPa": -0.53}}], "run_times": ["a search for paths on the learned potential PET-MAD-S 1.6 (111 atoms): 5,604 s on 16 vCPUs (AMD EPYC).", "r²SCAN relaxations and elastic bands in our DFT code, for a guest in a void, 14 runs (111 atoms): 25 to 90 s each on one H200.", "searches for saddles and their ends with the learned potential PET-MAD, and not DFT, 7 runs (111 atoms): 1,401 to 3,937 s each on 16 vCPUs (AMD EPYC, Intel Xeon).", "searches for lower electronic states, and single points in r²SCAN, PBEsol and RPBE, in our DFT code, 10 runs (110 to 111 atoms): 23 to 83 s each on one H200.", "a search for paths on the learned potential PET-MAD-S 1.6 (111 atoms): 1,356 s on 4 vCPUs (Intel Xeon).", "r²SCAN relaxation of an element's crystal in our DFT code (2 atoms): 12 s on 8 vCPUs (AMD EPYC).", "PBEsol relaxation of an element's crystal in our DFT code (2 atoms): 9 s on 8 vCPUs (AMD EPYC).", "RPBE relaxation of an element's crystal in our DFT code (2 atoms): 8 s on 8 vCPUs (AMD EPYC)."]}